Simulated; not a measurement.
{"material": "amorphous Si₇₅Zr₂₅ oxynitride with 56% N", "family": "silicate glasses and oxynitrides", "design": {"base": "Si", "second": "Zr", "second_percent": 25, "third": null, "third_percent": 0, "fourth": null, "fourth_percent": 0, "nitrogen": 56}, "nominal_atomic_percent": {"N": 34.15, "O": 26.83, "Si": 29.27, "Zr": 9.76}, "method": "One cell of this glass, which learned potentials quenched from the melt and DFT then relaxed. One cell's values scatter about the glass's. Springs kept the hot anions from pairing. So fast a quench leaves more disorder than a real glass has, and the composition may really crystallise or unmix. VASP then calculated the cells in r²SCAN+rVV10 at one k-point, without spin. A cell counts as relaxed if no force is over 0.15 eV/Å. A learned potential proposes how the ions follow a strain or a field, and directions in which it slides are pinned. That can leave one cell's modulus a fifth too high. The moduli are Voigt's averages, an upper bound. Neighbours are counted within 1.32 times the cation's usual distance to its three nearest anions, and their means are over the cations. The mean bond length averages each kind of bond's median. The formation energy is from the elements' crystals and molecules, whose runs had their own cutoff and k-meshes, with no correction. The electrons' responses are plain r²SCAN's. The spectrum is of independent electrons on a finer mesh, with the empty bands raised by HSE06's shift. Tauc's line is fitted where α is 30,000 to 200,000 per cm, and no gap is given where it ends well below the cells' lowest transitions. The index is at 633 nm, from ε∞ in a finite field, with that spectrum's dispersion.", "check_against_measurements": {"summary": "Against measurements on dense films and bulk glasses of oxides and oxynitrides, this method's mean error, and its root-mean-square error in a change, were: density 1% low and 5% (45 cases); Young's modulus 18% low and 21% (29 cases); index 1% high and 3% (34 cases); dielectric constant κ 3% low and 37% (76 cases); Tauc gap 13% low and 23% (31 cases, and 1 with no value). Over amorphous materials of all sorts, they were 1% high and 2% for 50 bond lengths, and 1% high and 13% for 53 coordination numbers. No formation energy or thermal conductivity was compared.", "properties": {"density": {"bar": "met", "least_change_taken_as_resolved": "12%"}, "Young's modulus": {"bar": "missed, with an error in a change of 21% (23% among films), against a bar of 11% and 64% for predicting no change", "least_change_taken_as_resolved": "26%"}, "refractive index": {"bar": "missed, with an error in a change of 4.1% among films, against a bar of 3.5% and 19% for predicting no change", "least_change_taken_as_resolved": "7%"}, "dielectric constant κ": {"bar": "missed, with an error in a change of 37% (45% among films), against a bar of 15% and 90% for predicting no change", "least_change_taken_as_resolved": "45%"}, "Tauc gap": {"bar": "missed, with an error in a change of 23%, against a bar of 9% and 39% for predicting no change", "least_change_taken_as_resolved": "26%"}, "mean bond length": {"bar": "missed, with an error in a change of 2.7% among films, against a bar of 2% and 22% for predicting no change", "least_change_taken_as_resolved": "4%"}, "mean coordination number": {"bar": "missed, with an error in a change of 13% (15% among films), against a bar of 10% and 69% for predicting no change", "least_change_taken_as_resolved": "17%"}}}, "atoms_in_the_cell": {"N": 34, "O": 27, "Si": 30, "Zr": 9}, "density_g_per_cm3": 3.294, "youngs_modulus_gpa": 119.333, "mean_coordination": 4.385, "mean_bond_length_angstrom": 1.837, "formation_energy_ev_per_atom": -1.962, "static_dielectric_constant": 9.108, "refractive_index": 1.945, "tauc_gap_ev": 3.859, "bulk_modulus_gpa": 88.845, "shear_modulus_gpa": 46.756, "electronic_dielectric_constant": 3.648, "hse06_gap_between_levels_at_gamma_ev": 3.301, "failures": [], "structure_from_the_learned_potential": {"cubic_cell_side_angstrom": 10.952, "positions_angstrom": {"N": [[8.504, 1.221, 6.461], [0.063, 4.292, 10.39], [4.621, 0.17, 3.046], [5.813, 0.906, 7.522], [10.219, 3.783, 1.979], [0.376, 10.145, 0.017], [2.852, 0.775, 7.671], [9.998, 7.641, 4.861], [1.595, 2.593, 0.707], [6.814, 10.452, 4.979], [2.153, 5.093, 5.631], [3.708, 2.329, 9.764], [2.632, 7.484, 6.765], [4.836, 6.65, 5.939], [10.389, 4.387, 4.925], [6.87, 6.625, 9.733], [0.053, 1.06, 6.685], [1.317, 9.501, 7.861], [3.67, 2.359, 1.901], [2.873, 9.062, 1.24], [9.589, 10.913, 8.905], [9.158, 5.38, 8.671], [1.39, 2.783, 3.521], [4.267, 9.345, 7.324], [4.345, 8.912, 4.475], [9.811, 1.692, 0.19], [9.696, 8.182, 8.333], [2.467, 5.301, 2.052], [8.069, 6.691, 6.456], [9.369, 2.687, 8.732], [8.111, 4.038, 10.901], [4.952, 4.989, 2.889], [6.829, 4.582, 5.091], [7.71, 9.649, 7.19]], "O": [[6.702, 4.203, 8.584], [7.115, 8.144, 1.136], [1.784, 0.3, 2.102], [0.908, 1.32, 9.363], [9.807, 10.141, 5.123], [4.298, 6.86, 0.767], [5.222, 8.811, 10.442], [9.613, 8.532, 2.267], [0.692, 7.091, 10.767], [4.245, 4.795, 7.497], [7.719, 9.268, 9.915], [2.849, 0.006, 10.412], [6.253, 2.56, 3.029], [8.883, 6.214, 1.25], [9.926, 1.775, 4.088], [10.926, 6.357, 2.796], [1.732, 10.267, 5.464], [7.802, 4.563, 2.802], [2.845, 8.179, 9.602], [0.428, 4.056, 7.58], [1.156, 8.559, 3.711], [7.748, 7.282, 3.551], [4.146, 4.396, 0.22], [4.297, 0.34, 5.511], [4.156, 2.705, 4.401], [7.06, 1.752, 10.039], [10.902, 6.382, 6.86]], "Si": [[10.68, 7.838, 3.316], [9.823, 0.808, 5.394], [8.504, 2.464, 10.237], [10.334, 4.13, 8.845], [7.132, 0.186, 6.561], [1.449, 0.082, 6.902], [3.324, 3.0, 0.332], [0.53, 4.9, 6.176], [9.369, 6.67, 7.607], [6.296, 4.156, 3.497], [7.674, 5.208, 9.6], [10.617, 0.516, 10.168], [10.697, 3.194, 3.688], [9.637, 1.314, 7.761], [3.834, 8.233, 0.079], [1.942, 10.35, 0.653], [6.716, 8.097, 10.48], [8.29, 7.563, 2.023], [2.031, 1.958, 2.22], [4.769, 1.871, 3.116], [4.18, 8.188, 5.987], [4.34, 0.129, 7.087], [5.23, 10.436, 4.463], [8.716, 4.59, 1.443], [3.402, 5.826, 6.564], [10.916, 2.998, 0.509], [2.549, 1.181, 9.303], [8.599, 9.502, 8.591], [2.852, 8.685, 8.031], [4.069, 5.443, 1.513]], "Zr": [[3.0, 4.235, 3.842], [0.721, 5.62, 1.103], [2.92, 9.722, 3.254], [8.199, 8.768, 5.339], [8.647, 5.662, 4.648], [0.366, 8.574, 9.605], [0.669, 8.44, 5.875], [5.63, 2.47, 8.885], [6.247, 5.459, 6.813]]}}, "structure_relaxed_by_dft": {"cubic_cell_side_angstrom": 10.904, "positions_angstrom": {"N": [[8.47, 1.246, 6.399], [0.068, 4.285, 10.367], [4.6, 0.139, 3.005], [5.778, 0.96, 7.439], [10.181, 3.776, 1.981], [0.348, 10.1, 0.006], [2.848, 0.785, 7.629], [9.92, 7.593, 4.861], [1.574, 2.561, 0.722], [6.793, 10.418, 4.925], [2.186, 5.007, 5.65], [3.655, 2.346, 9.715], [2.626, 7.406, 6.778], [4.82, 6.563, 5.938], [10.37, 4.34, 4.914], [6.804, 6.611, 9.688], [0.059, 1.067, 6.627], [1.334, 9.476, 7.824], [3.659, 2.354, 1.895], [2.823, 9.007, 1.248], [9.526, 10.901, 8.836], [9.147, 5.411, 8.669], [1.403, 2.752, 3.538], [4.26, 9.296, 7.29], [4.339, 8.828, 4.448], [9.727, 1.696, 0.181], [9.71, 8.204, 8.163], [2.456, 5.308, 2.101], [8.042, 6.663, 6.41], [9.306, 2.712, 8.686], [8.064, 4.037, 10.859], [4.952, 4.957, 2.89], [6.841, 4.509, 5.08], [7.624, 9.635, 7.152]], "O": [[6.728, 4.202, 8.535], [7.057, 8.152, 1.137], [1.758, 0.28, 2.12], [0.881, 1.321, 9.309], [9.769, 10.082, 5.098], [4.297, 6.85, 0.778], [5.185, 8.812, 10.379], [9.575, 8.512, 2.252], [0.67, 7.083, 10.773], [4.28, 4.673, 7.511], [7.757, 9.191, 9.868], [2.821, 0.014, 10.38], [6.271, 2.528, 2.966], [8.814, 6.209, 1.216], [9.881, 1.741, 4.017], [10.776, 6.286, 2.84], [1.723, 10.206, 5.416], [7.792, 4.557, 2.806], [2.808, 8.139, 9.574], [0.45, 4.021, 7.575], [1.141, 8.465, 3.731], [7.705, 7.255, 3.529], [4.105, 4.398, 0.232], [4.257, 0.3, 5.464], [4.212, 2.673, 4.383], [6.947, 1.808, 9.932], [10.87, 6.326, 6.808]], "Si": [[10.603, 7.799, 3.326], [9.78, 0.803, 5.344], [8.411, 2.46, 10.174], [10.298, 4.13, 8.826], [7.089, 0.227, 6.499], [1.455, 0.096, 6.847], [3.288, 2.995, 0.336], [0.561, 4.836, 6.158], [9.343, 6.651, 7.554], [6.294, 4.109, 3.489], [7.65, 5.216, 9.574], [10.539, 0.523, 10.119], [10.665, 3.165, 3.675], [9.596, 1.353, 7.705], [3.81, 8.216, 0.092], [1.907, 10.298, 0.664], [6.678, 8.089, 10.43], [8.238, 7.556, 2.003], [2.029, 1.932, 2.23], [4.787, 1.83, 3.07], [4.175, 8.108, 5.968], [4.329, 0.127, 7.046], [5.21, 10.364, 4.417], [8.682, 4.583, 1.436], [3.418, 5.737, 6.602], [10.849, 2.978, 0.513], [2.521, 1.182, 9.261], [8.565, 9.485, 8.51], [2.854, 8.64, 7.998], [4.058, 5.438, 1.533]], "Zr": [[3.029, 4.19, 3.855], [0.711, 5.599, 1.143], [2.875, 9.642, 3.287], [8.145, 8.74, 5.322], [8.67, 5.647, 4.603], [0.366, 8.533, 9.563], [0.635, 8.392, 5.912], [5.517, 2.556, 8.752], [6.302, 5.421, 6.776]]}}, "run_times": ["melt and quench on the learned potential PET-MAD-S 1.6 (with VASP's single points, to correct its pressure), 6 runs (97 to 100 atoms): 6,926 to 7,332 s each on 4 vCPUs (AMD EPYC).", "r²SCAN+rVV10 relaxation in VASP, 6 runs (97 to 100 atoms): 286 to 641 s each on 16 vCPUs (AMD EPYC, Intel Xeon).", "r²SCAN response to a field in VASP, 4 runs (100 atoms): 1,578 to 2,002 s each on 16 vCPUs (AMD EPYC).", "r²SCAN+rVV10 force constants in VASP, 4 runs (100 atoms): 482 to 658 s each on 16 vCPUs (AMD EPYC).", "r²SCAN+rVV10 elastic constants in VASP, 6 runs (97 to 100 atoms): 551 to 1,162 s each on 16 vCPUs (AMD EPYC, Intel Xeon).", "HSE06 levels in VASP, 4 runs (100 atoms): 131 to 230 s each on 16 vCPUs (AMD EPYC, Intel Xeon).", "r²SCAN optical spectrum in VASP, 4 runs (100 atoms): 516 to 805 s each on 16 vCPUs (AMD EPYC, Intel Xeon)."]}